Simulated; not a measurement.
{"formula": "Mg2CuIn2", "space_group": "Ibam", "property": "optical response and colour of a metal", "method": {"name": "r²SCAN", "program": "dft", "known_error": "In our tests on 21 metals, its reflectance near 633 nm missed the measured one by 4 percentage points in the median, but by 19 to 28 in copper, TiN and AuAl₂, and in an earlier test by 38 in VN."}, "notes": ["The spectrum is that of independent particles, without local fields or spin–orbit coupling. The free electrons' damping isn't calculated, but taken as 0.1 eV. The transitions between bands are smeared by 0.1 eV, and their lifetimes, which would smooth peaks and dips, are left out.", "A reflectance is a flat surface's at normal incidence, and the colour is that of its mirror reflection in daylight. They and ε are means over polarisations. The film is free-standing and has that mean ε, and the sunlight is AM1.5G. The sphere is far smaller than the wavelength, and a value for a range is a mean over photon energy.", "r²SCAN puts the filled d bands of Cu too high, so any transitions from them begin too low, in a true metal by some tenths of an eV.", "The lowest plasmon is taken as the first energy at which ε₁ rises through zero with an ε₂ under 2, or under 5 if that zero is sharp. The strongest peak of energy loss can lie far higher. Over 8 eV ε₁ often grazes zero, so the plasmon can be many eV wide, and another zero could have counted. Its energy hasn't been tested against measurement."], "values": {"unscreened_plasma_energy_of_free_electrons_eV": 6.34, "least_unscreened_plasma_energy_over_polarisations_eV": 5.63, "polarisation_of_plasmon_and_onset": "along c", "lowest_plasmon_eV": 11.31, "interband_onset_eV": null, "reflectance_percent": {"450 nm": 84, "550 nm": 85, "633 nm": 85, "650 nm": 84}, "permittivity_at_633_nm": {"ε1": -31, "ε2": 18}, "interband_ε2": {"0.5 eV": 195, "0.75 eV": 102, "1 eV": 63, "1.25 eV": 44, "1.5 eV": 33, "2 eV": 16, "3 eV": 5.7, "5 eV": 2.0}, "plasmonic_quality_−ε1/ε2_at_633_nm": 1.7, "colour_CIELAB": {"L*": 94, "a*": 0, "b*": 1, "C*": 1}, "sunlight_absorbed_by_an_opaque_piece_percent": 15, "daylight_through_a_10_nm_film_percent": 19, "width_of_hyperbolic_range_eV": 0.0, "absorption_of_a_small_sphere_in_water_um2_per_um3": {"400 to 700 nm": 7.4, "700 to 1350 nm": 1.6}, "mean_interband_ε2_from_800_to_2500_nm": 77}, "structure": {"cell": {"a": 6.258, "b": 12.204, "c": 5.514}, "sites": [["Mg", "8j", 0.1685, 0.4115, 0], ["Cu", "4a", 0, 0, 0.25], ["In", "8j", 0.1766, 0.169, 0]], "relaxed_in": "r²SCAN", "starting_structure": "a calculated one from the Alexandria database"}, "ground_state": {"method": "r²SCAN", "program": "dft", "energy_above_hull_meV_per_atom": 83, "magnetic_order": "none"}, "notes_on_the_results": {"notes": ["The free electrons' plasma energy is 6.34 eV (6.6 along a, 5.6 along b and 6.7 along c). The plasmon is given for light polarised along c, where the crystal conducts best. With the transitions between bands, the lowest plasmon lies at 11.31 eV, where that polarisation's ε₁ rises through zero and ε₂, with the free electrons' part, is 0.35.", "For light polarised along c, the ε₂ of the transitions between bands is already over 1 at 0.3 eV, the lowest energy that is looked at, so no onset is given. A clear window, in which it stays under 1 just above the plasmon, is looked for only where the plasmon lies under 5 eV.", "At 633 nm, depending on the polarisation, it reflects 83% along a, 84% along b and 87% along c, a contrast of 4 points.", "The absorption of a small sphere of it in water has no strong, clear peak between 0.5 and 5 eV, but rises to 181 μm² per μm³ by 5 eV. The sphere's plasmon needs ε₁ near −3.5 and a small ε₂."]}, "run_times": {"this_property": ["r²SCAN single point with independent-particle optics (10 atoms, 320 k-points, 160-point k-mesh for the optics, 128 bands, k·p interpolation between the k-points): 2.1 min on 4 vCPUs (AMD EPYC)."]}}